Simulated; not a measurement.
{"formula": "BAs", "crystal": "BAs", "space_group": "F-43m", "property": "how much a point defect lowers the lattice thermal conductivity", "of": {"defect": "Cu between the atoms", "charge": 1, "unpaired_electrons": 0, "masses_amu": {"Cu": 63.5}, "1e20_per_cm3_as_percent_of_the_atoms": 0.14}, "series": ["Defects between the atoms in BAs, at a charge of +1, as scatterers of heat", "Cu between the atoms in BAs, at each charge, as a scatterer of heat", "Cu between the atoms in different crystals, at a charge of +1, as a scatterer of heat"], "method": {"programs": "VASP 6.6.1 for the forces, phono3py 4.13 for three-phonon scattering and the Boltzmann equation, FourPhonon 1.3 for four-phonon scattering, and our own scripts for the sum over the three lowest branches, isotope scattering (by Tamura's formula), relaxations, force constants and T-matrix", "steps": ["The defect's spin and starting structure were taken from a separate search of ours in VASP, among several structures. By that search's energies in r²SCAN, set against HSE06's band edges, this is its stable charge for Fermi levels from 0 to 1.78 eV above the valence-band top, in a gap of 1.83 eV.", "It was relaxed in r²SCAN in supercells of 64 and 216 sites, and from r²SCAN's structure in HSE06 and in PBEsol in 64, each at that method's own lattice constants, in a uniform background charge. Since one k-point can distort a defect in the small supercell, r²SCAN relaxed it there with 4 symmetric ones, and the force that one alone then leaves was taken out of the other two methods' relaxations. Its distances and stretching constants are given for the large supercell in r²SCAN, and for the small one in the other two.", "In each of those, force constants were calculated for the guest and its first neighbours, and for any far-moved or spin-bearing atoms and their neighbours, by moves of ±0.02 Å, with symmetry used for equivalent atoms. HSE06 and PBEsol take the change from the small supercell to the large one from r²SCAN. Further out, to about 9 Å, the change in the force constants comes from the defect's strain and the pure crystal's third-order constants.", "Each phonon's rate of scattering is the T-matrix's, which holds to all orders for one defect in an endless crystal (after Mingo and others, 2010). It's averaged over the defect's orientations, multiplied by the concentration, and added to the phonon's other rates. A rate that is given for a frequency is a weighted mean over the phonons within about 12% of it, each scaled to it as the fourth power (or within about 20% and as the square, for the pure crystal's). So near a sharp resonance it can be far from the rate at that very frequency. Mass and bonds interfere, so their separate parts don't add up to the whole. A resonance here is a frequency at which one scattering channel's phase shift rises through an odd multiple of π/2, where that channel scatters as strongly as it can. It may be sharp or very broad, and is counted only if the shift goes on by at least 0.1π before it falls back. The shifts are found with the crystal's spectrum smoothed over about 0.2% of its highest frequency, so a resonance that needs a sharper feature of that spectrum, such as a flat band's edge, isn't counted. In 200 tests on coarser grids of frequencies and wavevectors, 96% gave the same result within 3%. In the others the lowest resonance moved by up to 60%, or was found on only one grid.", "The pure crystal was relaxed in each method, at 0 K and with no thermal expansion. HSE06's was relaxed in r²SCAN with the hybrid's change in the forces and stress added, as found in a supercell of 64 atoms.", "Its harmonic force constants come from moving each atom by ±0.02 Å, in r²SCAN in a supercell of 216 atoms. HSE06's and PBEsol's are those, plus the method's own difference from r²SCAN in 64 atoms. Each supercell has one k-point, away from Γ, and a cutoff of 420 eV. The dipoles' long-range part has VASP's Born charges in PBEsol, and the electronic permittivity in r²SCAN from our DFT code.", "Its third- and fourth-order constants were fitted to the forces in small, randomly shaken supercells, in r²SCAN and in PBEsol. HSE06 has no fit of its own. It takes r²SCAN's, with the third order multiplied by 1.04, the ratio of the two methods' cubic forces in one shaken supercell.", "The conductivity is the lattice's alone, with three-phonon, four-phonon and natural isotope scattering, and is a mean over directions unless one is named. Relaxation times were summed over a mesh of 29,791 wavevectors, except in the three lowest branches, which our own script summed over 6,000 distinct ones that crowd towards Γ. There the three- and four-phonon rates are interpolated, with the three-phonon ones near Γ calculated on meshes two and four times as fine. For longer waves than were calculated, both are taken to fall as the square of the frequency. What the full solution of the Boltzmann equation adds to the relaxation times' result was taken from a mesh of 9,261 wavevectors, and the tunnelling between branches was added."], "known_error": "This method missed our pass mark against measurements at 300 K. For 11 impurities that give few free carriers, r²SCAN's added thermal resistivity is typically off by a factor of 1.6, either way, where the mark was 1.5. The worst three are off by 2.5 to 3, and the conductivity itself typically by 22%. Of 21 pairs of their samples that differ clearly, 15 are in the right order. A twelfth impurity gave no result. No interstitial is in that check. It's much worse for dopants that give free carriers. For five in Si, 3C-SiC and GaN, the measured added resistivity is typically four times r²SCAN's, and can be far more, probably because the carriers' own scattering is left out. So these values aren't those of a crystal with that many free carriers. The change in the force constants is cut off beyond the nearest atoms, in every method alike. Against r²SCAN's own forces for a frozen sound wave, on ten dopants, that put the bonds' part of the scattering off by about 10% in the middle of the acoustic band, and by a typical factor of 1.5 (2.7 at worst) at the lowest frequencies tested, either way. Against published calculations of 12 defects, r²SCAN's added resistivity is within 40% for nine. For three shallow dopants it's about two to four times smaller than theirs, which we haven't explained."}, "results": {"r²SCAN": {"mean_conductivity_at_300_K_without_free_carriers_W_per_m_K": {"pure": 1450, "1e17 per cm³": 1420, "1e18 per cm³": 1230, "1e19 per cm³": 589, "1e20 per cm³": 152, "1e21 per cm³": 48.1}, "defects_per_cm3_that_lower_it_by": {"a tenth": 6.1e+17, "half": 6.5e+18}, "with_1e20_defects_per_cm3": {"fall_at_300_K_percent": 89, "added_thermal_resistivity_at_300_K_m_K_per_kW": 5.9, "conductivity_at_300_K_with_part_of_the_scattering_W_per_m_K": {"the change of the bonds alone, as if the guest had no mass": 195}, "other_conductivities_W_per_m_K": {"at 200 K": {"pure": 2620, "with_defects": 196}, "at 400 K": {"pure": 882, "with_defects": 131}, "at 600 K": {"pure": 435, "with_defects": 105}, "with boundaries that limit free paths to 20 nm, at 300 K": {"pure": 24.7, "with_defects": 19.3}, "with boundaries that limit free paths to 100 nm, at 300 K": {"pure": 111, "with_defects": 51.5}, "with boundaries that limit free paths to 1000 nm, at 300 K": {"pure": 617, "with_defects": 97.2}}, "below_which_half_of_the_heat_is_carried_by_relaxation_times_at_300_K": {"frequency_THz": {"pure": 5.7}, "free_path_nm": {"pure": 870}}, "mean_scattering_rates_of_phonons_at_300_K_per_ns": {"1.5 THz": {"by_the_defects": 0.44, "by_their_bonds_alone": 0.11, "in_the_pure_crystal": 3.8}, "2 THz": {"by_the_defects": 2.4, "by_their_bonds_alone": 0.39, "in_the_pure_crystal": 7.9}, "3 THz": {"by_the_defects": 190, "by_their_bonds_alone": 2.8, "in_the_pure_crystal": 8.1}, "4 THz": {"by_the_defects": 50, "by_their_bonds_alone": 17, "in_the_pure_crystal": 4.7}, "6 THz": {"by_the_defects": 50, "by_their_bonds_alone": 46, "in_the_pure_crystal": 3.8}, "8 THz": {"by_the_defects": 35, "by_their_bonds_alone": 66, "in_the_pure_crystal": 9.2}}}, "lowest_resonance": {"frequency_THz": 3.2}, "the_guest's_neighbours": [{"to": "4 B", "distance_Å": 2.14, "stretching_constant_eV_per_Å2": 3.9}, {"to": "6 As", "distance_Å": 2.49, "stretching_constant_eV_per_Å2": 3.6}], "principal_stiffnesses_against_moving_that_atom_alone_eV_per_Å2": {"Cu": [6.2, 6.2, 6.2]}}, "HSE06": {"mean_conductivity_at_300_K_without_free_carriers_W_per_m_K": {"pure": 1620, "1e17 per cm³": 1580, "1e18 per cm³": 1320, "1e19 per cm³": 579, "1e20 per cm³": 151, "1e21 per cm³": 50.6}, "defects_per_cm3_that_lower_it_by": {"a tenth": 4.8e+17, "half": 5.1e+18}, "with_1e20_defects_per_cm3": {"fall_at_300_K_percent": 91, "added_thermal_resistivity_at_300_K_m_K_per_kW": 6.0, "conductivity_at_300_K_with_part_of_the_scattering_W_per_m_K": {"the change of the bonds alone, as if the guest had no mass": 214}, "other_conductivities_W_per_m_K": {"at 200 K": {"pure": 2810, "with_defects": 202}, "at 400 K": {"pure": 1010, "with_defects": 128}, "at 600 K": {"pure": 505, "with_defects": 103}, "with boundaries that limit free paths to 20 nm, at 300 K": {"pure": 25.3, "with_defects": 19.1}, "with boundaries that limit free paths to 100 nm, at 300 K": {"pure": 114, "with_defects": 49.5}, "with boundaries that limit free paths to 1000 nm, at 300 K": {"pure": 657, "with_defects": 92.6}}, "below_which_half_of_the_heat_is_carried_by_relaxation_times_at_300_K": {"frequency_THz": {"pure": 5.8}, "free_path_nm": {"pure": 960}}, "mean_scattering_rates_of_phonons_at_300_K_per_ns": {"1.5 THz": {"by_the_defects": 0.35, "by_their_bonds_alone": 0.087, "in_the_pure_crystal": 3.2}, "2 THz": {"by_the_defects": 1.7, "by_their_bonds_alone": 0.3, "in_the_pure_crystal": 6.8}, "3 THz": {"by_the_defects": 67, "by_their_bonds_alone": 2.1, "in_the_pure_crystal": 7.6}, "4 THz": {"by_the_defects": 87, "by_their_bonds_alone": 13, "in_the_pure_crystal": 4.7}, "6 THz": {"by_the_defects": 56, "by_their_bonds_alone": 45, "in_the_pure_crystal": 3.5}, "8 THz": {"by_the_defects": 38, "by_their_bonds_alone": 67, "in_the_pure_crystal": 8.4}}}, "lowest_resonance": {"frequency_THz": 3.5}, "the_guest's_neighbours": [{"to": "4 B", "distance_Å": 2.13, "stretching_constant_eV_per_Å2": 4.2}, {"to": "6 As", "distance_Å": 2.47, "stretching_constant_eV_per_Å2": 3.9}], "principal_stiffnesses_against_moving_that_atom_alone_eV_per_Å2": {"Cu": [7.1, 7.1, 7.1]}}, "PBEsol": {"mean_conductivity_at_300_K_without_free_carriers_W_per_m_K": {"pure": 1250, "1e17 per cm³": 1230, "1e18 per cm³": 1060, "1e19 per cm³": 519, "1e20 per cm³": 143, "1e21 per cm³": 48.3}, "defects_per_cm3_that_lower_it_by": {"a tenth": 6.2e+17, "half": 6.7e+18}, "with_1e20_defects_per_cm3": {"fall_at_300_K_percent": 89, "added_thermal_resistivity_at_300_K_m_K_per_kW": 6.2, "conductivity_at_300_K_with_part_of_the_scattering_W_per_m_K": {"the change of the bonds alone, as if the guest had no mass": 201}, "other_conductivities_W_per_m_K": {"at 200 K": {"pure": 2250, "with_defects": 193}, "at 400 K": {"pure": 770, "with_defects": 121}, "at 600 K": {"pure": 382, "with_defects": 95.3}, "with boundaries that limit free paths to 20 nm, at 300 K": {"pure": 24.3, "with_defects": 18.4}, "with boundaries that limit free paths to 100 nm, at 300 K": {"pure": 108, "with_defects": 47.1}, "with boundaries that limit free paths to 1000 nm, at 300 K": {"pure": 569, "with_defects": 87.8}}, "below_which_half_of_the_heat_is_carried_by_relaxation_times_at_300_K": {"frequency_THz": {"pure": 5.4}, "free_path_nm": {"pure": 840}}, "mean_scattering_rates_of_phonons_at_300_K_per_ns": {"1.5 THz": {"by_the_defects": 0.45, "by_their_bonds_alone": 0.1, "in_the_pure_crystal": 3.5}, "2 THz": {"by_the_defects": 2.4, "by_their_bonds_alone": 0.38, "in_the_pure_crystal": 7.3}, "3 THz": {"by_the_defects": 140, "by_their_bonds_alone": 3.0, "in_the_pure_crystal": 6.9}, "4 THz": {"by_the_defects": 63, "by_their_bonds_alone": 23, "in_the_pure_crystal": 4.9}, "6 THz": {"by_the_defects": 53, "by_their_bonds_alone": 43, "in_the_pure_crystal": 4.0}, "8 THz": {"by_the_defects": 37, "by_their_bonds_alone": 59, "in_the_pure_crystal": 11}}}, "lowest_resonance": {"frequency_THz": 3.2}, "the_guest's_neighbours": [{"to": "4 B", "distance_Å": 2.13, "stretching_constant_eV_per_Å2": 4.1}, {"to": "6 As", "distance_Å": 2.48, "stretching_constant_eV_per_Å2": 3.7}], "principal_stiffnesses_against_moving_that_atom_alone_eV_per_Å2": {"Cu": [6.6, 6.6, 6.6]}}}, "agreement": "At 300 K, 1e20 of these defects per cm³ lower the mean conductivity by 89% in r²SCAN, 91% in HSE06 and 89% in PBEsol. So the methods agree closely on the added resistivity, whose largest value is 1.05 times the smallest. The lowest resonance is at 3.2 THz in r²SCAN, 3.5 THz in HSE06 and 3.2 THz in PBEsol.", "structure": {"host": {"cell_in_Å": {"r²SCAN": {"a": 4.787}, "HSE06": {"a": 4.768}, "PBEsol": {"a": 4.778}}, "sites_in_r²SCAN": [["B", "4a", 0.0, 0.0, 0.0], ["As", "4c", 0.25, 0.25, 0.25]], "starting_structure": "a measured one from the Crystallography Open Database"}, "the_guest's_place_in_r²SCAN_as_fractions_of_the_cell": [0.25, 0.25, 0.75], "nearby_atoms_in_r²SCAN_in_Å_from_the_guest_with_x_along_a_and_y_in_the_plane_of_a_and_b": [["Cu", 0.0, 0.0, 0.0], ["B", -1.23, -1.23, 1.23], ["B", 1.24, 1.24, 1.23], ["B", -1.23, 1.24, -1.24], ["B", 1.24, -1.23, -1.24], ["As", 0.0, 0.0, 2.48], ["As", -2.48, 0.0, 0.0], ["As", 0.0, -2.48, 0.0], ["As", 0.0, 2.49, 0.0], ["As", 2.49, 0.0, 0.0], ["As", 0.0, 0.0, -2.49]]}, "notes": {"on all the methods": ["These values are for this defect alone, spread at random, with no clusters or precipitates. The higher concentrations may be far more than the crystal can dissolve.", "A charged defect comes with free carriers or with other defects that balance its charge, and their own scattering is left out, as is any heat that carriers conduct. For a shallow dopant, the free carriers can scatter more than the dopant does.", "Spin–orbit coupling is left out.", "In r²SCAN, the added resistivity at 1e20 per cm³ changes by 3.8% without the finest mesh of wavevectors, by relaxation times.", "The pure crystal's own force constants and scattering rates were calculated once beforehand, in 80 core-hours, which the runs below leave out.", "VASP prints its BRMIX warning once in a charged cell's first, rough run, since that starts from neutral atoms' density. That one is harmless."]}, "run_times": ["r²SCAN relaxation in VASP, 2 runs (65 to 217 atoms): 447 to 983 s each on 32 vCPUs (AMD EPYC, Intel Xeon).", "r²SCAN relaxation in VASP (65 atoms): 160 s on 16 vCPUs (AMD EPYC).", "r²SCAN force constants in VASP (65 atoms): 393 s on 16 vCPUs (Intel Xeon).", "the change in the force constants, and the supercell's stability, 4 runs: 1 to 3 s each on 4 vCPUs (AMD EPYC).", "r²SCAN force constants in VASP, 2 runs (217 atoms): 1,009 to 1,175 s each on 32 vCPUs (Intel Xeon).", "the T-matrix, and the Boltzmann equation in phono3py, 3 runs: 315 to 513 s each on 16 vCPUs (AMD EPYC, Intel Xeon).", "the scattering's phase shifts, for any resonances, 3 runs: 59 to 85 s each on 16 vCPUs (AMD EPYC).", "HSE06 relaxation in VASP (65 atoms): 199 s on 16 vCPUs (AMD EPYC).", "HSE06 force constants in VASP (65 atoms): 1,018 s on 16 vCPUs (Intel Xeon).", "PBEsol relaxation in VASP (65 atoms): 46 s on 16 vCPUs (Intel Xeon).", "PBEsol force constants in VASP (65 atoms): 133 s on 16 vCPUs (Intel Xeon)."]}